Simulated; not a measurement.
{"material": "amorphous Al₀.₇Mg₀.₃O₀.₉₈N₀.₂₅ on GaN", "family": "amorphous insulators on GaN and silicon carbide", "design": {"channel": "GaN", "host": "Al", "guest": "Mg", "share": 0.3, "nitrogen": 0.2}, "what": "one periodic stack of amorphous Al₀.₇Mg₀.₃O₀.₉₈N₀.₂₅ and GaN(0001), with two interfaces", "formula": "Al42Ga120Mg18H18N136O66", "method": "Quenched from the melt with the learned potential PET-MAD, and partly relaxed in r²SCAN with the channel's inner planes held. The barriers use this stack's line-up, HSE06 edges for the channel, and dielectric-dependent PBE0 edges for the vibrating glass. The channel is two mirrored halves, whose backs are capped with hydrogen and face each other across a gap.", "check_against_measurements": {"summary": "Barriers for holes were compared with 18 photoemission values from three groups, mostly of simple oxides on GaN. A change of insulator within one group's values was 0.63 eV off, against 1.03 eV for predicting no change, but among the metal oxides alone it was hardly better than predicting no change. Barriers for electrons failed the same check (1.6 eV off, no better than no change), and oxynitrides, the interface's own dipole and the other properties are unchecked.", "properties": {"barrier for holes": {"bar": "missed, with an error in a change of 0.63 eV, where 0.5 was allowed and predicting no change gives 1.03", "least_change_taken_as_resolved": "0.65 eV"}}, "failed": {"barrier for electrons": "an error in a change of 1.63 eV, against a bar of 0.50 and 1.60 for predicting no change"}}, "known_limit": "Against 12 measured cases on GaN and SiC, ten of this method's conduction edges were within about 0.8 eV, as often high as low. MgO's was about 3 eV too low, and that of an oxide of Al and Ti 1.5 eV too high. So a change in the barrier for electrons between insulators was no better than predicting none.", "caveats": ["By our own rule, a cell is partly crystallised if its cations' strongest Bragg peak is over half a perfect crystal's. Glassy ones have 0.15 to 0.4 of it, and some lie between.", "The hybrid's gaps of these glasses can miss those of real films by about 2 eV either way. Silica's is 9.9 eV against a measured 8.9 (Afanas'ev and Stesmans, 2000), and MgO's barriers on GaN are 2.3 eV for holes and 0.1 for electrons, against a measured 1.2 and 2.8 (Supardan and colleagues, 2019)."], "against_photoemission": "This very pair wasn't compared. In the check's Al₂O₃ on GaN, the insulator's conduction edge over the channel's valence edge is 0.13 eV above the median of 3 series of measurements (whose values span 0.8 eV), and the barrier for holes is within 0.1 eV of the median of 2 series of measurements (whose values span 0.8 eV). Nitrogen moves the valence edge, and this design may miss by another amount.", "quench_ps": 13.8, "partly_crystallised": false, "strongest_bragg_peak_of_the_cations": 0.231, "barriers_ev": {"electrons": 1.19, "holes": 1.233}, "r2scan_gap_at_one_k_point_ev": 2.306, "largest_force_left_ev_angstrom": 0.118, "structure_from_learned_potential": {"lattice_angstrom": [[9.567, 5.524, 0.0], [-9.567, 5.524, 0.0], [0.0, 0.0, 46.045]], "sites_fractional": [["Ga", 0.9984, 0.5046, 0.6097], ["Ga", 0.1616, 0.8357, 0.6089], ["Ga", 0.0012, 0.0062, 0.6061], ["Ga", 0.1617, 0.3382, 0.61], ["Ga", 0.328, 0.6688, 0.6108], ["Ga", 0.3346, 0.1705, 0.6076], ["Ga", 0.4983, 0.5053, 0.6076], ["Ga", 0.6638, 0.8357, 0.6094], ["Ga", 0.4993, 0.0032, 0.6112], ["Ga", 0.6626, 0.3389, 0.6086], ["Ga", 0.8337, 0.6688, 0.6075], ["Ga", 0.8318, 0.1721, 0.6113], ["N", 0.1658, 0.6711, 0.5948], ["N", 0.3326, 0.0016, 0.5959], ["N", 0.1677, 0.1743, 0.5952], ["N", 0.3285, 0.5029, 0.5959], ["N", 0.4976, 0.8349, 0.5967], ["N", 0.4982, 0.3379, 0.5939], ["N", 0.6671, 0.6718, 0.5951], ["N", 0.8298, 0.0046, 0.5959], ["N", 0.6645, 0.1696, 0.5967], ["N", 0.8304, 0.502, 0.5946], ["N", 0.9985, 0.8377, 0.5937], ["N", 0.9964, 0.3354, 0.5955], ["Ga", 0.1667, 0.667, 0.5531], ["Ga", 0.3334, 0.9996, 0.5533], ["Ga", 0.1674, 0.1685, 0.5526], ["Ga", 0.3321, 0.5004, 0.5532], ["Ga", 0.4991, 0.8332, 0.5537], ["Ga", 0.5002, 0.334, 0.5522], ["Ga", 0.667, 0.6675, 0.5527], ["Ga", 0.8322, 0.0009, 0.5531], ["Ga", 0.6665, 0.1667, 0.5537], ["Ga", 0.8334, 0.5, 0.5527], ["Ga", 0.0004, 0.8335, 0.5521], ["Ga", 0.9994, 0.3334, 0.5533], ["N", 0.0, 0.5, 0.539], ["N", 0.1667, 0.8333, 0.539], ["N", 0.0, 0.0, 0.539], ["N", 0.1667, 0.3333, 0.539], ["N", 0.3333, 0.6667, 0.539], ["N", 0.3333, 0.1667, 0.539], ["N", 0.5, 0.5, 0.539], ["N", 0.6667, 0.8333, 0.539], ["N", 0.5, 0.0, 0.539], ["N", 0.6667, 0.3333, 0.539], ["N", 0.8333, 0.6667, 0.539], ["N", 0.8333, 0.1667, 0.539], ["Ga", 0.0, 0.5, 0.4965], ["Ga", 0.1667, 0.8333, 0.4965], ["Ga", 0.0, 0.0, 0.4965], ["Ga", 0.1667, 0.3333, 0.4965], ["Ga", 0.3333, 0.6667, 0.4965], ["Ga", 0.3333, 0.1667, 0.4965], ["Ga", 0.5, 0.5, 0.4965], ["Ga", 0.6667, 0.8333, 0.4965], ["Ga", 0.5, 0.0, 0.4965], ["Ga", 0.6667, 0.3333, 0.4965], ["Ga", 0.8333, 0.6667, 0.4965], ["Ga", 0.8333, 0.1667, 0.4965], ["N", 0.1667, 0.6667, 0.4826], ["N", 0.3333, 1.0, 0.4826], ["N", 0.1667, 0.1667, 0.4826], ["N", 0.3333, 0.5, 0.4826], ["N", 0.5, 0.8333, 0.4826], ["N", 0.5, 0.3333, 0.4826], ["N", 0.6667, 0.6667, 0.4826], ["N", 0.8333, 1.0, 0.4826], ["N", 0.6667, 0.1667, 0.4826], ["N", 0.8333, 0.5, 0.4826], ["N", 0.0, 0.8333, 0.4826], ["N", 1.0, 0.3333, 0.4826], ["Ga", 0.1667, 0.6667, 0.4401], ["Ga", 0.3333, 1.0, 0.4401], ["Ga", 0.1667, 0.1667, 0.4401], ["Ga", 0.3333, 0.5, 0.4401], ["Ga", 0.5, 0.8333, 0.4401], ["Ga", 0.5, 0.3333, 0.4401], ["Ga", 0.6667, 0.6667, 0.4401], ["Ga", 0.8333, 1.0, 0.4401], ["Ga", 0.6667, 0.1667, 0.4401], ["Ga", 0.8333, 0.5, 0.4401], ["Ga", 0.0, 0.8333, 0.4401], ["Ga", 1.0, 0.3333, 0.4401], ["N", 0.0, 0.5, 0.4262], ["N", 0.1667, 0.8333, 0.4262], ["N", 0.0, 0.0, 0.4262], ["N", 0.1667, 0.3333, 0.4262], ["N", 0.3333, 0.6667, 0.4262], ["N", 0.3333, 0.1667, 0.4262], ["N", 0.5, 0.5, 0.4262], ["N", 0.6667, 0.8333, 0.4262], ["N", 0.5, 0.0, 0.4262], ["N", 0.6667, 0.3333, 0.4262], ["N", 0.8333, 0.6667, 0.4262], ["N", 0.8333, 0.1667, 0.4262], ["Ga", 0.0, 0.5, 0.3837], ["Ga", 0.1667, 0.8333, 0.3837], ["Ga", 0.0, 0.0, 0.3837], ["Ga", 0.1667, 0.3333, 0.3837], ["Ga", 0.3333, 0.6667, 0.3837], ["Ga", 0.3333, 0.1667, 0.3837], ["Ga", 0.5, 0.5, 0.3837], ["Ga", 0.6667, 0.8333, 0.3837], ["Ga", 0.5, 0.0, 0.3837], ["Ga", 0.6667, 0.3333, 0.3837], ["Ga", 0.8333, 0.6667, 0.3837], ["Ga", 0.8333, 0.1667, 0.3837], ["N", 0.1667, 0.6667, 0.3698], ["N", 0.3333, 1.0, 0.3698], ["N", 0.1667, 0.1667, 0.3698], ["N", 0.3333, 0.5, 0.3698], ["N", 0.5, 0.8333, 0.3698], ["N", 0.5, 0.3333, 0.3698], ["N", 0.6667, 0.6667, 0.3698], ["N", 0.8333, 1.0, 0.3698], ["N", 0.6667, 0.1667, 0.3698], ["N", 0.8333, 0.5, 0.3698], ["N", 0.0, 0.8333, 0.3698], ["N", 1.0, 0.3333, 0.3698], ["H", 0.3333, 1.0, 0.3477], ["H", 0.1667, 0.1667, 0.3477], ["H", 0.3333, 0.5, 0.3477], ["H", 0.5, 0.8333, 0.3477], ["H", 0.6667, 0.6667, 0.3477], ["H", 0.6667, 0.1667, 0.3477], ["H", 0.8333, 0.5, 0.3477], ["H", 0.0, 0.8333, 0.3477], ["H", 1.0, 0.3333, 0.3477], ["Ga", 0.0037, 0.5053, 0.9978], ["Ga", 0.1727, 0.8363, 0.0037], ["Ga", 0.0065, 0.0017, 0.0001], ["Ga", 0.1772, 0.3365, 0.9983], ["Ga", 0.3369, 0.6645, 0.0021], ["Ga", 0.3446, 0.1732, 0.0017], ["Ga", 0.5121, 0.5009, 0.9987], ["Ga", 0.6698, 0.8324, 0.0006], ["Ga", 0.5011, 0.9963, 0.0026], ["Ga", 0.6752, 0.3304, 0.9973], ["Ga", 0.8404, 0.6716, 0.0019], ["Ga", 0.8366, 0.1637, 0.9994], ["N", 0.1688, 0.6646, 0.0144], ["N", 0.3389, 0.0039, 0.0154], ["N", 0.1736, 0.1701, 0.0134], ["N", 0.3408, 0.4972, 0.014], ["N", 0.5033, 0.8316, 0.0152], ["N", 0.5134, 0.3367, 0.0141], ["N", 0.6716, 0.6677, 0.0146], ["N", 0.8385, 0.9999, 0.014], ["N", 0.6712, 0.1659, 0.014], ["N", 0.8362, 0.4989, 0.0132], ["N", 0.0061, 0.8384, 0.0157], ["N", 0.0065, 0.3363, 0.0105], ["Ga", 0.1663, 0.6654, 0.0567], ["Ga", 0.3343, 0.001, 0.0574], ["Ga", 0.1674, 0.1673, 0.0562], ["Ga", 0.3344, 0.4988, 0.0562], ["Ga", 0.5007, 0.8331, 0.0571], ["Ga", 0.5028, 0.3347, 0.0562], ["Ga", 0.6667, 0.6665, 0.0565], ["Ga", 0.8339, 0.9999, 0.0563], ["Ga", 0.6675, 0.1676, 0.0563], ["Ga", 0.8331, 0.499, 0.0558], ["Ga", 0.0002, 0.8344, 0.0573], ["Ga", 0.0013, 0.3342, 0.0551], ["N", 0.0, 0.5, 0.0703], ["N", 0.1667, 0.8333, 0.0703], ["N", 0.0, 0.0, 0.0703], ["N", 0.1667, 0.3333, 0.0703], ["N", 0.3333, 0.6667, 0.0703], ["N", 0.3333, 0.1667, 0.0703], ["N", 0.5, 0.5, 0.0703], ["N", 0.6667, 0.8333, 0.0703], ["N", 0.5, 0.0, 0.0703], ["N", 0.6667, 0.3333, 0.0703], ["N", 0.8333, 0.6667, 0.0703], ["N", 0.8333, 0.1667, 0.0703], ["Ga", 0.0, 0.5, 0.1128], ["Ga", 0.1667, 0.8333, 0.1128], ["Ga", 0.0, 0.0, 0.1128], ["Ga", 0.1667, 0.3333, 0.1128], ["Ga", 0.3333, 0.6667, 0.1128], ["Ga", 0.3333, 0.1667, 0.1128], ["Ga", 0.5, 0.5, 0.1128], ["Ga", 0.6667, 0.8333, 0.1128], ["Ga", 0.5, 0.0, 0.1128], ["Ga", 0.6667, 0.3333, 0.1128], ["Ga", 0.8333, 0.6667, 0.1128], ["Ga", 0.8333, 0.1667, 0.1128], ["N", 0.1667, 0.6667, 0.1267], ["N", 0.3333, 1.0, 0.1267], ["N", 0.1667, 0.1667, 0.1267], ["N", 0.3333, 0.5, 0.1267], ["N", 0.5, 0.8333, 0.1267], ["N", 0.5, 0.3333, 0.1267], ["N", 0.6667, 0.6667, 0.1267], ["N", 0.8333, 1.0, 0.1267], ["N", 0.6667, 0.1667, 0.1267], ["N", 0.8333, 0.5, 0.1267], ["N", 0.0, 0.8333, 0.1267], ["N", 1.0, 0.3333, 0.1267], ["Ga", 0.1667, 0.6667, 0.1692], ["Ga", 0.3333, 1.0, 0.1692], ["Ga", 0.1667, 0.1667, 0.1692], ["Ga", 0.3333, 0.5, 0.1692], ["Ga", 0.5, 0.8333, 0.1692], ["Ga", 0.5, 0.3333, 0.1692], ["Ga", 0.6667, 0.6667, 0.1692], ["Ga", 0.8333, 1.0, 0.1692], ["Ga", 0.6667, 0.1667, 0.1692], ["Ga", 0.8333, 0.5, 0.1692], ["Ga", 0.0, 0.8333, 0.1692], ["Ga", 1.0, 0.3333, 0.1692], ["N", 0.0, 0.5, 0.1831], ["N", 0.1667, 0.8333, 0.1831], ["N", 0.0, 0.0, 0.1831], ["N", 0.1667, 0.3333, 0.1831], ["N", 0.3333, 0.6667, 0.1831], ["N", 0.3333, 0.1667, 0.1831], ["N", 0.5, 0.5, 0.1831], ["N", 0.6667, 0.8333, 0.1831], ["N", 0.5, 0.0, 0.1831], ["N", 0.6667, 0.3333, 0.1831], ["N", 0.8333, 0.6667, 0.1831], ["N", 0.8333, 0.1667, 0.1831], ["Ga", 0.0, 0.5, 0.2256], ["Ga", 0.1667, 0.8333, 0.2256], ["Ga", 0.0, 0.0, 0.2256], ["Ga", 0.1667, 0.3333, 0.2256], ["Ga", 0.3333, 0.6667, 0.2256], ["Ga", 0.3333, 0.1667, 0.2256], ["Ga", 0.5, 0.5, 0.2256], ["Ga", 0.6667, 0.8333, 0.2256], ["Ga", 0.5, 0.0, 0.2256], ["Ga", 0.6667, 0.3333, 0.2256], ["Ga", 0.8333, 0.6667, 0.2256], ["Ga", 0.8333, 0.1667, 0.2256], ["N", 0.1667, 0.6667, 0.2395], ["N", 0.3333, 1.0, 0.2395], ["N", 0.1667, 0.1667, 0.2395], ["N", 0.3333, 0.5, 0.2395], ["N", 0.5, 0.8333, 0.2395], ["N", 0.5, 0.3333, 0.2395], ["N", 0.6667, 0.6667, 0.2395], ["N", 0.8333, 1.0, 0.2395], ["N", 0.6667, 0.1667, 0.2395], ["N", 0.8333, 0.5, 0.2395], ["N", 0.0, 0.8333, 0.2395], ["N", 1.0, 0.3333, 0.2395], ["H", 0.3333, 1.0, 0.2617], ["H", 0.1667, 0.1667, 0.2617], ["H", 0.3333, 0.5, 0.2617], ["H", 0.5, 0.8333, 0.2617], ["H", 0.6667, 0.6667, 0.2617], ["H", 0.6667, 0.1667, 0.2617], ["H", 0.8333, 0.5, 0.2617], ["H", 0.0, 0.8333, 0.2617], ["H", 1.0, 0.3333, 0.2617], ["Al", 0.5192, 0.3336, 0.9444], ["O", 0.8328, 0.1901, 0.6521], ["O", 0.4429, 0.1395, 0.859], ["O", 0.3481, 0.6505, 0.963], ["O", 0.3135, 0.6619, 0.6511], ["Al", 0.9643, 0.6583, 0.8854], ["N", 0.6894, 0.5901, 0.7426], ["O", 0.0438, 0.1559, 0.698], ["N", 0.7052, 0.4294, 0.8476], ["O", 0.5358, 0.6967, 0.7093], ["Mg", 0.8266, 0.9851, 0.9406], ["Al", 0.6751, 0.2485, 0.7361], ["Al", 0.3773, 0.9924, 0.7412], ["O", 0.2449, 0.1986, 0.8644], ["O", 0.4279, 0.8876, 0.8597], ["N", 0.9948, 0.5124, 0.6497], ["O", 0.0846, 0.0832, 0.7505], ["O", 0.9835, 0.9117, 0.7989], ["Al", 0.6198, 0.2368, 0.8451], ["O", 0.4383, 0.4235, 0.825], ["Al", 0.4183, 0.5639, 0.8812], ["N", 0.7331, 0.1398, 0.7582], ["O", 0.2155, 0.0928, 0.9166], ["O", 0.0668, 0.7822, 0.9122], ["Mg", 0.3068, 0.6876, 0.7249], ["O", 0.4998, 0.4994, 0.647], ["O", 0.7122, 0.8671, 0.7548], ["Al", 0.5295, 0.031, 0.8859], ["O", 0.0039, 0.0094, 0.6465], ["O", 0.5976, 0.5878, 0.8768], ["Al", 0.6379, 0.9677, 0.7412], ["Mg", 0.7852, 0.8819, 0.7975], ["O", 0.9496, 0.6293, 0.7938], ["Mg", 0.3498, 0.4667, 0.7918], ["Al", 0.142, 0.1734, 0.9392], ["N", 0.6731, 0.304, 0.9534], ["Mg", 0.4243, 0.5388, 0.6814], ["N", 0.0781, 0.5989, 0.863], ["O", 0.0192, 0.1411, 0.9086], ["Mg", 0.3139, 0.0015, 0.9442], ["O", 0.2341, 0.4312, 0.8882], ["Al", 0.8446, 0.4265, 0.9322], ["O", 0.216, 0.3451, 0.9555], ["N", 0.2732, 0.7605, 0.808], ["O", 0.9845, 0.5388, 0.9575], ["Al", 0.9879, 0.2412, 0.8212], ["Al", 0.657, 0.4623, 0.8848], ["Mg", 0.9122, 0.7497, 0.8217], ["Al", 0.9006, 0.3117, 0.7656], ["N", 0.8394, 0.4212, 0.7461], ["O", 0.45, 0.6439, 0.7718], ["O", 0.9023, 0.6099, 0.6993], ["Al", 0.6459, 0.1202, 0.9462], ["O", 0.3069, 0.3553, 0.754], ["Al", 0.9697, 0.992, 0.7201], ["O", 0.8154, 0.8375, 0.9118], ["O", 0.1717, 0.8399, 0.9642], ["Al", 0.5435, 0.8293, 0.8445], ["O", 0.3832, 0.9751, 0.7025], ["Mg", 0.5015, 0.8154, 0.9413], ["Al", 0.6927, 0.0812, 0.7974], ["N", 0.5224, 0.4959, 0.9571], ["Al", 0.4283, 0.7867, 0.7846], ["N", 0.832, 0.853, 0.6972], ["Al", 0.8331, 0.7042, 0.7176], ["Mg", 0.4651, 0.3536, 0.7343], ["O", 0.696, 0.8698, 0.861], ["Al", 0.1422, 0.2374, 0.7705], ["Mg", 0.9132, 0.4827, 0.828], ["O", 0.6452, 0.9777, 0.7017], ["O", 0.58, 0.8844, 0.8076], ["O", 0.1375, 0.3269, 0.6519], ["O", 0.6418, 0.0148, 0.9149], ["Al", 0.3619, 0.1623, 0.8906], ["O", 0.2606, 0.518, 0.7001], ["Al", 0.9965, 0.5364, 0.7201], ["Al", 0.7522, 0.7658, 0.8769], ["Mg", 0.3034, 0.84, 0.6689], ["O", 0.4225, 0.3615, 0.6947], ["N", 0.9973, 0.2739, 0.8598], ["Al", 0.5938, 0.6863, 0.7465], ["Mg", 0.3811, 0.0021, 0.8249], ["O", 0.844, 0.0793, 0.8092], ["Al", 0.0181, 0.7123, 0.9476], ["O", 0.014, 0.0347, 0.9602], ["N", 0.8097, 0.5392, 0.9082], ["Mg", 0.1736, 0.1659, 0.6643], ["N", 0.448, 0.8761, 0.7505], ["Al", 0.293, 0.2476, 0.827], ["O", 0.3433, 0.1925, 0.6474], ["Al", 0.0592, 0.4367, 0.8812], ["Mg", 0.1694, 0.3494, 0.7211], ["Al", 0.6617, 0.8385, 0.6884], ["O", 0.8687, 0.7064, 0.9628], ["O", 0.1504, 0.6725, 0.6938], ["O", 0.9899, 0.384, 0.6974], ["O", 0.6928, 0.8334, 0.6501], ["Al", 0.8634, 0.8526, 0.6585], ["O", 0.3398, 0.1464, 0.8051], ["Mg", 0.8394, 0.1683, 0.8894], ["Al", 0.9798, 0.2461, 0.674], ["O", 0.4477, 0.6408, 0.9154], ["Al", 0.155, 0.536, 0.6712], ["O", 0.6833, 0.1597, 0.869], ["O", 0.6632, 0.2285, 0.698], ["O", 0.0453, 0.3048, 0.754], ["O", 0.4994, 0.3319, 0.9047], ["Al", 0.2603, 0.7046, 0.8464], ["N", 0.4902, 0.188, 0.7485], ["O", 0.49, 0.9827, 0.9621], ["O", 0.644, 0.3473, 0.6486], ["O", 0.8038, 0.1366, 0.9599], ["O", 0.976, 0.8399, 0.7369], ["O", 0.7151, 0.6803, 0.814], ["Al", 0.0036, 0.6707, 0.6649], ["O", 0.909, 0.7631, 0.8644], ["O", 0.4906, 0.9859, 0.6512], ["N", 0.1629, 0.278, 0.8084], ["Al", 0.7783, 0.5243, 0.7674], ["O", 0.1449, 0.8271, 0.649], ["O", 0.2117, 0.8993, 0.764], ["O", 0.6676, 0.8254, 0.9606], ["Al", 0.6214, 0.5012, 0.8223], ["Al", 0.3727, 0.521, 0.9459], ["O", 0.37, 0.1877, 0.9617], ["O", 0.1283, 0.6152, 0.749], ["O", 0.9307, 0.3623, 0.9094], ["Al", 0.5524, 0.0589, 0.6854], ["Al", 0.0731, 0.9342, 0.7674], ["O", 0.4227, 0.0546, 0.9098], ["Al", 0.1364, 0.7164, 0.7792], ["Mg", 0.8057, 0.3546, 0.6686], ["O", 0.8664, 0.7016, 0.6477], ["Al", 0.4912, 0.3453, 0.6613], ["Mg", 0.705, 0.678, 0.941], ["O", 0.3954, 0.6529, 0.8508], ["O", 0.9268, 0.3479, 0.8036], ["Al", 0.1265, 0.2471, 0.8785], ["Al", 0.5085, 0.2231, 0.7874], ["O", 0.6306, 0.4118, 0.7897], ["Mg", 0.022, 0.9329, 0.9067], ["N", 0.582, 0.1431, 0.8109]]}, "structure_after_r2scan": {"lattice_angstrom": [[9.567, 5.524, 0.0], [-9.567, 5.524, 0.0], [0.0, 0.0, 46.045]], "sites_fractional": [["Ga", 0.9969, 0.5014, 0.6097], ["Ga", 0.1603, 0.8327, 0.6089], ["Ga", 0.0004, 0.0032, 0.6062], ["Ga", 0.1605, 0.335, 0.61], ["Ga", 0.3267, 0.6657, 0.6108], ["Ga", 0.3331, 0.1675, 0.6073], ["Ga", 0.4976, 0.5026, 0.608], ["Ga", 0.663, 0.8333, 0.6094], ["Ga", 0.498, 0.0002, 0.6111], ["Ga", 0.6616, 0.336, 0.6085], ["Ga", 0.8325, 0.666, 0.6074], ["Ga", 0.8308, 0.1692, 0.6111], ["N", 0.1647, 0.6685, 0.5948], ["N", 0.3314, 0.9987, 0.5958], ["N", 0.1664, 0.1717, 0.5951], ["N", 0.3278, 0.5001, 0.5961], ["N", 0.4966, 0.8322, 0.5967], ["N", 0.4972, 0.3356, 0.5939], ["N", 0.666, 0.6691, 0.5952], ["N", 0.8293, 0.0022, 0.5959], ["N", 0.6636, 0.167, 0.5966], ["N", 0.8292, 0.4995, 0.5946], ["N", 0.9977, 0.8352, 0.5937], ["N", 0.9958, 0.3327, 0.5954], ["Ga", 0.1666, 0.6668, 0.5531], ["Ga", 0.3333, 0.9992, 0.5533], ["Ga", 0.1671, 0.1684, 0.5527], ["Ga", 0.332, 0.5001, 0.5534], ["Ga", 0.4991, 0.833, 0.5537], ["Ga", 0.5003, 0.334, 0.5523], ["Ga", 0.6669, 0.6672, 0.5528], ["Ga", 0.8321, 0.0007, 0.5532], ["Ga", 0.6664, 0.1665, 0.5537], ["Ga", 0.8332, 0.4999, 0.5527], ["Ga", 0.0003, 0.8333, 0.5521], ["Ga", 0.9994, 0.3332, 0.5533], ["N", 0.0, 0.5, 0.539], ["N", 0.1667, 0.8333, 0.539], ["N", 0.0, 0.0, 0.539], ["N", 0.1667, 0.3333, 0.539], ["N", 0.3333, 0.6667, 0.539], ["N", 0.3333, 0.1667, 0.539], ["N", 0.5, 0.5, 0.539], ["N", 0.6667, 0.8333, 0.539], ["N", 0.5, 0.0, 0.539], ["N", 0.6667, 0.3333, 0.539], ["N", 0.8333, 0.6667, 0.539], ["N", 0.8333, 0.1667, 0.539], ["Ga", 0.0, 0.5, 0.4965], ["Ga", 0.1667, 0.8333, 0.4965], ["Ga", 0.0, 0.0, 0.4965], ["Ga", 0.1667, 0.3333, 0.4965], ["Ga", 0.3333, 0.6667, 0.4965], ["Ga", 0.3333, 0.1667, 0.4965], ["Ga", 0.5, 0.5, 0.4965], ["Ga", 0.6667, 0.8333, 0.4965], ["Ga", 0.5, 0.0, 0.4965], ["Ga", 0.6667, 0.3333, 0.4965], ["Ga", 0.8333, 0.6667, 0.4965], ["Ga", 0.8333, 0.1667, 0.4965], ["N", 0.1667, 0.6667, 0.4826], ["N", 0.3333, 1.0, 0.4826], ["N", 0.1667, 0.1667, 0.4826], ["N", 0.3333, 0.5, 0.4826], ["N", 0.5, 0.8333, 0.4826], ["N", 0.5, 0.3333, 0.4826], ["N", 0.6667, 0.6667, 0.4826], ["N", 0.8333, 1.0, 0.4826], ["N", 0.6667, 0.1667, 0.4826], ["N", 0.8333, 0.5, 0.4826], ["N", 0.0, 0.8333, 0.4826], ["N", 1.0, 0.3333, 0.4826], ["Ga", 0.1667, 0.6667, 0.4401], ["Ga", 0.3333, 1.0, 0.4401], ["Ga", 0.1667, 0.1667, 0.4401], ["Ga", 0.3333, 0.5, 0.4401], ["Ga", 0.5, 0.8333, 0.4401], ["Ga", 0.5, 0.3333, 0.4401], ["Ga", 0.6667, 0.6667, 0.4401], ["Ga", 0.8333, 1.0, 0.4401], ["Ga", 0.6667, 0.1667, 0.4401], ["Ga", 0.8333, 0.5, 0.4401], ["Ga", 0.0, 0.8333, 0.4401], ["Ga", 1.0, 0.3333, 0.4401], ["N", 0.0, 0.5, 0.4262], ["N", 0.1667, 0.8333, 0.4262], ["N", 0.0, 0.0, 0.4262], ["N", 0.1667, 0.3333, 0.4262], ["N", 0.3333, 0.6667, 0.4262], ["N", 0.3333, 0.1667, 0.4262], ["N", 0.5, 0.5, 0.4262], ["N", 0.6667, 0.8333, 0.4262], ["N", 0.5, 0.0, 0.4262], ["N", 0.6667, 0.3333, 0.4262], ["N", 0.8333, 0.6667, 0.4262], ["N", 0.8333, 0.1667, 0.4262], ["Ga", 0.0, 0.5, 0.3837], ["Ga", 0.1667, 0.8333, 0.3837], ["Ga", 0.0, 0.0, 0.3837], ["Ga", 0.1667, 0.3333, 0.3837], ["Ga", 0.3333, 0.6667, 0.3837], ["Ga", 0.3333, 0.1667, 0.3837], ["Ga", 0.5, 0.5, 0.3837], ["Ga", 0.6667, 0.8333, 0.3837], ["Ga", 0.5, 0.0, 0.3837], ["Ga", 0.6667, 0.3333, 0.3837], ["Ga", 0.8333, 0.6667, 0.3837], ["Ga", 0.8333, 0.1667, 0.3837], ["N", 0.1667, 0.6667, 0.3698], ["N", 0.3333, 1.0, 0.3698], ["N", 0.1667, 0.1667, 0.3698], ["N", 0.3333, 0.5, 0.3698], ["N", 0.5, 0.8333, 0.3698], ["N", 0.5, 0.3333, 0.3698], ["N", 0.6667, 0.6667, 0.3698], ["N", 0.8333, 1.0, 0.3698], ["N", 0.6667, 0.1667, 0.3698], ["N", 0.8333, 0.5, 0.3698], ["N", 0.0, 0.8333, 0.3698], ["N", 1.0, 0.3333, 0.3698], ["H", 0.3333, 1.0, 0.3477], ["H", 0.1667, 0.1667, 0.3477], ["H", 0.3333, 0.5, 0.3477], ["H", 0.5, 0.8333, 0.3477], ["H", 0.6667, 0.6667, 0.3477], ["H", 0.6667, 0.1667, 0.3477], ["H", 0.8333, 0.5, 0.3477], ["H", 0.0, 0.8333, 0.3477], ["H", 1.0, 0.3333, 0.3477], ["Ga", 0.0012, 0.5042, 0.9976], ["Ga", 0.1696, 0.8346, 0.0036], ["Ga", 0.0034, 1.0, 0.0], ["Ga", 0.1745, 0.3348, 0.9983], ["Ga", 0.3344, 0.663, 0.0021], ["Ga", 0.3426, 0.1717, 0.0017], ["Ga", 0.5089, 0.4988, 0.9986], ["Ga", 0.6671, 0.8306, 0.0004], ["Ga", 0.4983, 0.9945, 0.0026], ["Ga", 0.6725, 0.3286, 0.9973], ["Ga", 0.8375, 0.6702, 0.0019], ["Ga", 0.8335, 0.1616, 0.9994], ["N", 0.1666, 0.6634, 0.0143], ["N", 0.3362, 0.002, 0.0154], ["N", 0.1714, 0.1686, 0.0133], ["N", 0.3382, 0.4956, 0.014], ["N", 0.5012, 0.8303, 0.0152], ["N", 0.5111, 0.3354, 0.0142], ["N", 0.6689, 0.6661, 0.0145], ["N", 0.8359, 0.9982, 0.014], ["N", 0.6687, 0.1642, 0.014], ["N", 0.8341, 0.4978, 0.0132], ["N", 0.0035, 0.837, 0.0156], ["N", 0.0039, 0.3351, 0.0105], ["Ga", 0.166, 0.6653, 0.0566], ["Ga", 0.334, 0.0008, 0.0573], ["Ga", 0.1671, 0.1671, 0.056], ["Ga", 0.3343, 0.4986, 0.0562], ["Ga", 0.5006, 0.833, 0.057], ["Ga", 0.5027, 0.3347, 0.0561], ["Ga", 0.6664, 0.6663, 0.0564], ["Ga", 0.8335, 0.9996, 0.0562], ["Ga", 0.6672, 0.1674, 0.0562], ["Ga", 0.8328, 0.4989, 0.0558], ["Ga", 0.9999, 0.8343, 0.0572], ["Ga", 0.001, 0.3341, 0.055], ["N", 0.0, 0.5, 0.0703], ["N", 0.1667, 0.8333, 0.0703], ["N", 0.0, 0.0, 0.0703], ["N", 0.1667, 0.3333, 0.0703], ["N", 0.3333, 0.6667, 0.0703], ["N", 0.3333, 0.1667, 0.0703], ["N", 0.5, 0.5, 0.0703], ["N", 0.6667, 0.8333, 0.0703], ["N", 0.5, 0.0, 0.0703], ["N", 0.6667, 0.3333, 0.0703], ["N", 0.8333, 0.6667, 0.0703], ["N", 0.8333, 0.1667, 0.0703], ["Ga", 0.0, 0.5, 0.1128], ["Ga", 0.1667, 0.8333, 0.1128], ["Ga", 0.0, 0.0, 0.1128], ["Ga", 0.1667, 0.3333, 0.1128], ["Ga", 0.3333, 0.6667, 0.1128], ["Ga", 0.3333, 0.1667, 0.1128], ["Ga", 0.5, 0.5, 0.1128], ["Ga", 0.6667, 0.8333, 0.1128], ["Ga", 0.5, 0.0, 0.1128], ["Ga", 0.6667, 0.3333, 0.1128], ["Ga", 0.8333, 0.6667, 0.1128], ["Ga", 0.8333, 0.1667, 0.1128], ["N", 0.1667, 0.6667, 0.1267], ["N", 0.3333, 1.0, 0.1267], ["N", 0.1667, 0.1667, 0.1267], ["N", 0.3333, 0.5, 0.1267], ["N", 0.5, 0.8333, 0.1267], ["N", 0.5, 0.3333, 0.1267], ["N", 0.6667, 0.6667, 0.1267], ["N", 0.8333, 1.0, 0.1267], ["N", 0.6667, 0.1667, 0.1267], ["N", 0.8333, 0.5, 0.1267], ["N", 0.0, 0.8333, 0.1267], ["N", 1.0, 0.3333, 0.1267], ["Ga", 0.1667, 0.6667, 0.1692], ["Ga", 0.3333, 1.0, 0.1692], ["Ga", 0.1667, 0.1667, 0.1692], ["Ga", 0.3333, 0.5, 0.1692], ["Ga", 0.5, 0.8333, 0.1692], ["Ga", 0.5, 0.3333, 0.1692], ["Ga", 0.6667, 0.6667, 0.1692], ["Ga", 0.8333, 1.0, 0.1692], ["Ga", 0.6667, 0.1667, 0.1692], ["Ga", 0.8333, 0.5, 0.1692], ["Ga", 0.0, 0.8333, 0.1692], ["Ga", 1.0, 0.3333, 0.1692], ["N", 0.0, 0.5, 0.1831], ["N", 0.1667, 0.8333, 0.1831], ["N", 0.0, 0.0, 0.1831], ["N", 0.1667, 0.3333, 0.1831], ["N", 0.3333, 0.6667, 0.1831], ["N", 0.3333, 0.1667, 0.1831], ["N", 0.5, 0.5, 0.1831], ["N", 0.6667, 0.8333, 0.1831], ["N", 0.5, 0.0, 0.1831], ["N", 0.6667, 0.3333, 0.1831], ["N", 0.8333, 0.6667, 0.1831], ["N", 0.8333, 0.1667, 0.1831], ["Ga", 0.0, 0.5, 0.2256], ["Ga", 0.1667, 0.8333, 0.2256], ["Ga", 0.0, 0.0, 0.2256], ["Ga", 0.1667, 0.3333, 0.2256], ["Ga", 0.3333, 0.6667, 0.2256], ["Ga", 0.3333, 0.1667, 0.2256], ["Ga", 0.5, 0.5, 0.2256], ["Ga", 0.6667, 0.8333, 0.2256], ["Ga", 0.5, 0.0, 0.2256], ["Ga", 0.6667, 0.3333, 0.2256], ["Ga", 0.8333, 0.6667, 0.2256], ["Ga", 0.8333, 0.1667, 0.2256], ["N", 0.1667, 0.6667, 0.2395], ["N", 0.3333, 1.0, 0.2395], ["N", 0.1667, 0.1667, 0.2395], ["N", 0.3333, 0.5, 0.2395], ["N", 0.5, 0.8333, 0.2395], ["N", 0.5, 0.3333, 0.2395], ["N", 0.6667, 0.6667, 0.2395], ["N", 0.8333, 1.0, 0.2395], ["N", 0.6667, 0.1667, 0.2395], ["N", 0.8333, 0.5, 0.2395], ["N", 0.0, 0.8333, 0.2395], ["N", 1.0, 0.3333, 0.2395], ["H", 0.3333, 1.0, 0.2617], ["H", 0.1667, 0.1667, 0.2617], ["H", 0.3333, 0.5, 0.2617], ["H", 0.5, 0.8333, 0.2617], ["H", 0.6667, 0.6667, 0.2617], ["H", 0.6667, 0.1667, 0.2617], ["H", 0.8333, 0.5, 0.2617], ["H", 0.0, 0.8333, 0.2617], ["H", 1.0, 0.3333, 0.2617], ["Al", 0.5139, 0.3296, 0.9444], ["O", 0.8307, 0.1839, 0.6518], ["O", 0.4309, 0.1321, 0.8588], ["O", 0.3441, 0.6476, 0.9632], ["O", 0.3085, 0.655, 0.6509], ["Al", 0.9557, 0.6524, 0.8854], ["N", 0.6857, 0.5828, 0.7425], ["O", 0.0385, 0.148, 0.698], ["N", 0.6943, 0.4203, 0.8475], ["O", 0.5334, 0.6862, 0.709], ["Mg", 0.819, 0.9809, 0.9402], ["Al", 0.6647, 0.2365, 0.736], ["Al", 0.368, 0.9788, 0.7415], ["O", 0.2316, 0.1871, 0.8644], ["O", 0.4185, 0.8793, 0.8596], ["N", 0.9907, 0.5046, 0.6496], ["O", 0.0779, 0.0726, 0.7505], ["O", 0.9706, 0.8972, 0.7982], ["Al", 0.6075, 0.2276, 0.8448], ["O", 0.427, 0.4113, 0.8251], ["Al", 0.409, 0.5562, 0.8815], ["N", 0.7216, 0.1277, 0.7582], ["O", 0.2088, 0.0924, 0.9173], ["O", 0.0574, 0.7784, 0.9119], ["Mg", 0.2975, 0.6794, 0.725], ["O", 0.4975, 0.4925, 0.6474], ["O", 0.7033, 0.856, 0.7552], ["Al", 0.5183, 0.0228, 0.8858], ["O", 0.0034, 0.0047, 0.6466], ["O", 0.5881, 0.5802, 0.8776], ["Al", 0.6285, 0.955, 0.7414], ["Mg", 0.7742, 0.8709, 0.7977], ["O", 0.9384, 0.6168, 0.7935], ["Mg", 0.338, 0.4545, 0.7919], ["Al", 0.1311, 0.1715, 0.9389], ["N", 0.6681, 0.3006, 0.9535], ["Mg", 0.4185, 0.5273, 0.6819], ["N", 0.0688, 0.5916, 0.8634], ["O", 0.0078, 0.1339, 0.9084], ["Mg", 0.309, 0.999, 0.9445], ["O", 0.2253, 0.4225, 0.8886], ["Al", 0.8382, 0.4229, 0.9323], ["O", 0.2103, 0.3423, 0.9555], ["N", 0.262, 0.7433, 0.8078], ["O", 0.9788, 0.5367, 0.9574], ["Al", 0.9766, 0.2307, 0.8213], ["Al", 0.6481, 0.4545, 0.8848], ["Mg", 0.8986, 0.7359, 0.8212], ["Al", 0.888, 0.2991, 0.7659], ["N", 0.8289, 0.4087, 0.7459], ["O", 0.4424, 0.6311, 0.7717], ["O", 0.8962, 0.6002, 0.6991], ["Al", 0.6406, 0.1168, 0.9464], ["O", 0.2941, 0.3447, 0.7538], ["Al", 0.9666, 0.9842, 0.7198], ["O", 0.808, 0.8322, 0.9115], ["O", 0.1647, 0.8379, 0.9641], ["Al", 0.5334, 0.8199, 0.8446], ["O", 0.3772, 0.9643, 0.7026], ["Mg", 0.4951, 0.8115, 0.9411], ["Al", 0.6811, 0.0696, 0.7975], ["N", 0.5166, 0.492, 0.9569], ["Al", 0.4186, 0.7727, 0.7846], ["N", 0.8281, 0.8462, 0.6971], ["Al", 0.8285, 0.696, 0.7175], ["Mg", 0.4484, 0.3357, 0.7344], ["O", 0.6858, 0.8614, 0.8612], ["Al", 0.1307, 0.2254, 0.7706], ["Mg", 0.9017, 0.4706, 0.8285], ["O", 0.6366, 0.9656, 0.7018], ["O", 0.5689, 0.8725, 0.8077], ["O", 0.1346, 0.3211, 0.6519], ["O", 0.6336, 0.0108, 0.915], ["Al", 0.3514, 0.155, 0.8905], ["O", 0.2559, 0.5109, 0.7003], ["Al", 0.9864, 0.5241, 0.7202], ["Al", 0.743, 0.7578, 0.8769], ["Mg", 0.2987, 0.8312, 0.6689], ["O", 0.414, 0.3481, 0.6944], ["N", 0.9875, 0.2684, 0.8598], ["Al", 0.5875, 0.6755, 0.7466], ["Mg", 0.3705, 0.9928, 0.8249], ["O", 0.8324, 0.0685, 0.8095], ["Al", 0.0117, 0.7097, 0.9474], ["O", 0.0064, 0.0325, 0.9601], ["N", 0.8012, 0.5333, 0.9081], ["Mg", 0.1742, 0.1632, 0.665], ["N", 0.4387, 0.8627, 0.7505], ["Al", 0.2813, 0.2357, 0.827], ["O", 0.3404, 0.1868, 0.6469], ["Al", 0.0501, 0.4298, 0.8816], ["Mg", 0.1558, 0.3434, 0.7216], ["Al", 0.6574, 0.8295, 0.6882], ["O", 0.8632, 0.7046, 0.9628], ["O", 0.1447, 0.6645, 0.6935], ["O", 0.9858, 0.375, 0.6974], ["O", 0.6916, 0.8294, 0.6499], ["Al", 0.862, 0.8477, 0.6586], ["O", 0.3281, 0.1358, 0.8047], ["Mg", 0.8285, 0.163, 0.8891], ["Al", 0.9762, 0.2383, 0.6738], ["O", 0.4388, 0.6368, 0.9152], ["Al", 0.151, 0.5289, 0.6712], ["O", 0.6712, 0.1527, 0.8691], ["O", 0.6565, 0.218, 0.6979], ["O", 0.031, 0.2895, 0.7542], ["O", 0.4914, 0.3238, 0.9047], ["Al", 0.2495, 0.693, 0.8463], ["N", 0.4793, 0.1746, 0.7483], ["O", 0.4846, 0.9797, 0.9622], ["O", 0.6413, 0.3407, 0.6484], ["O", 0.7965, 0.1303, 0.9602], ["O", 0.9749, 0.8323, 0.7357], ["O", 0.7025, 0.6689, 0.814], ["Al", 0.0004, 0.6632, 0.6652], ["O", 0.8968, 0.7517, 0.8638], ["O", 0.4855, 0.9793, 0.651], ["N", 0.1513, 0.2667, 0.8085], ["Al", 0.7686, 0.5119, 0.7672], ["O", 0.1413, 0.8194, 0.6488], ["O", 0.2028, 0.8861, 0.7644], ["O", 0.6614, 0.8211, 0.9604], ["Al", 0.6098, 0.4898, 0.8219], ["Al", 0.3671, 0.5177, 0.9458], ["O", 0.3697, 0.1837, 0.9621], ["O", 0.1185, 0.6033, 0.7488], ["O", 0.922, 0.356, 0.9096], ["Al", 0.5464, 0.0484, 0.6855], ["Al", 0.065, 0.9227, 0.7672], ["O", 0.4083, 0.0432, 0.9091], ["Al", 0.1254, 0.7023, 0.7793], ["Mg", 0.8009, 0.3461, 0.6689], ["O", 0.8642, 0.6964, 0.6477], ["Al", 0.4883, 0.3374, 0.6613], ["Mg", 0.6993, 0.6736, 0.9407], ["O", 0.3857, 0.6437, 0.8511], ["O", 0.9156, 0.3375, 0.8037], ["Al", 0.1159, 0.2394, 0.8782], ["Al", 0.497, 0.2117, 0.7871], ["O", 0.6183, 0.4006, 0.7892], ["Mg", 0.0149, 0.9312, 0.9075], ["N", 0.5709, 0.1326, 0.8108]]}, "definitions": "The barrier for holes is the channel's valence edge less the insulator's, and that for electrons is the insulator's conduction edge less the channel's. By our own rule, the glass's valence edge passes over one filled level for every 20 anions, which in oxides usually puts it 0.2 to 0.7 eV under the highest, and with nitrogen can put it further. Its conduction edge passes over up to as many empty levels that are spread over fewer than ten atoms.", "run_times": ["r²SCAN and HSE06 on the channel's crystal (4 atoms): 11 s on 16 vCPUs (Intel Xeon).", "melt, quench and vibrations of the glass with PET-MAD, 6 runs (127 atoms): 2,707 to 2,852 s each on 4 vCPUs (AMD EPYC).", "r²SCAN relaxation of the glass in the DFT code, 6 runs (127 atoms): 159 to 229 s each on 16 vCPUs (AMD EPYC, Intel Xeon).", "levels of the glass in the DFT code, once with HSE06 and twice with dielectric-dependent PBE0, 6 runs (127 atoms): 179 to 374 s each on 16 vCPUs (AMD EPYC).", "melt and quench of the insulator on the channel with PET-MAD, 10 runs (310 atoms): 842 to 1,916 s each on 16 vCPUs (AMD EPYC, Intel Xeon).", "r²SCAN relaxation of the stack in the DFT code, 10 runs (400 atoms): 292 to 769 s each on 16 vCPUs (AMD EPYC, Intel Xeon)."]}